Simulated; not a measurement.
{"formula": "Rb2NbBr6", "space_group": "I4/mmm", "property": "relaxed structure and formation energy", "method": {"name": "r²SCAN+rVV10", "program": "dft"}, "notes": ["A learned potential took the relaxation's first steps, and DFT finished it. No distortion of lower symmetry was looked for, except any that an order of spins or orbitals brings, so the crystal may be unstable against one.", "The hull is built from a list of measured and predicted phases of these elements, in the same method. Most of those were relaxed by a learned potential and then loosely by DFT, which in a few left the potential's cell as it was.", "In our tests the cohesive energies of 22 transition metals missed by 0.4 eV per atom on average, and a compound carries its elements' errors in proportion.", "A label such as Br1 counts that element's sites, in the structure's order.", "The formation energy is relative to bcc Rb, bcc Nb and solid Br₂.", "Our list of phases has no other structure of this formula, so none was compared.", "Its gap is called direct or indirect in the zone of the magnetic cell, which is twice as large as the crystal's primitive cell and folds its bands.", "Without a U, the gap in r²SCAN+rVV10 of a compound with moments on an open d shell can be several times too narrow.", "r²SCAN+rVV10 can choose the wrong magnetic order, or give one to a crystal that really has none."], "values": {"formation_energy_eV_per_atom": -1.533, "energy_above_hull_meV_per_atom": 0, "cohesive_energy_eV_per_atom": 3.46, "band_gap_eV": 0.36, "gap_is_direct": true, "least_direct_gap_eV": 0.36, "density_g_per_cm3": 4.26, "volume_Å3_per_atom": 32.17, "magnetic_order": "antiferromagnetic", "kind_of_order_is_decided_in_this_method": true, "net_moment_μB_per_formula_unit": 0.0, "dimensions_of_bonding": 3, "is_polar": false, "nearest_neighbours_Å": {"Nb–Br": 2.53, "Rb–Br": 3.67}, "neighbours": {"Rb": "12 Br (8 at 3.67 and 4 at 3.81 Å) [RbBr₁₂ cuboctahedron]", "Nb": "6 Br (2 at 2.53 and 4 at 2.60 Å) [NbBr₆ octahedron]", "Br1": "1 Nb at 2.53 Å and 4 Rb at 3.81 Å", "Br2": "1 Nb at 2.60 Å and 4 Rb at 3.67 Å"}, "lowest_mixture_of_other_formulas": [{"formula": "RbNbBr6", "space_group": "C2/c", "share_of_atoms": 0.444, "formation_energy_eV_per_atom": -1.293, "structure_is_by_analogy": true}, {"formula": "Rb3Nb2Br9", "space_group": "P6_3/mmc", "share_of_atoms": 0.389, "formation_energy_eV_per_atom": -1.505, "structure_is_from": "the Materials Project"}, {"formula": "RbBr", "space_group": "Pm-3m", "share_of_atoms": 0.167, "formation_energy_eV_per_atom": -1.985, "structure_is_from": "the Materials Project"}], "energy_above_that_mixture_meV_per_atom": -42}, "structure": {"cell": {"a": 7.628, "c": 9.951}, "sites": [["Rb", "4d", 0, 0.5, 0.25], ["Nb", "2a", 0, 0, 0], ["Br", "4e", 0, 0, 0.2544], ["Br", "8h", 0.2412, 0.2412, 0]], "relaxed_in": "r²SCAN+rVV10", "before_relaxation": {"source": "a guess, made by putting other elements into another crystal's structure, and relaxing or resizing it with learned potentials", "space_group": "I4/mmm", "cell": {"a": 7.548, "c": 10.422}, "sites": [["Rb", "4d", 0, 0.5, 0.25], ["Nb", "2a", 0, 0, 0], ["Br", "4e", 0, 0, 0.2463], ["Br", "8h", 0.2418, 0.2418, 0]]}}, "notes_on_the_results": {"notes": ["The RbBr in the mixture lies 3 meV per atom below its usual form, which is in space group Fm-3m (COD 9009737).", "The relaxed crystal is itself among the listed phases, one built by analogy with a form of Rb₂NbCl₆."], "on_the_method": {"known_error": "On compounds with a large volume per atom in our tests, it missed measured formation enthalpies by 0.06 eV per atom and volumes by 1.7% on average. Its competing phases and elements may have used any of our builds. Put on one zero, their energies agreed within 0.13 meV per atom in nine of ten, but about one magnetic run in fifty ended in another state."}}, "run_times": {"relaxation_and_ground_state": ["The learned potential PET-MAD, first guess at the structure, which DFT may not use (9 atoms): 11 s on 4 vCPUs (AMD EPYC).", "r²SCAN+rVV10 single point, 7 runs: from 10 s (9 atoms, 75 k-points, light settings) to 27 s (18 atoms, 32 k-points, spin-polarised, light settings) on 4 vCPUs (Intel Xeon), summing to 2.0 min.", "r²SCAN+rVV10 single point, 2 runs (18 atoms, spin-polarised): 7 s (32 k-points, light settings) and 24 s (64 k-points) on 16 vCPUs (Intel Xeon).", "r²SCAN+rVV10 relaxation (9 atoms, 75 k-points, spin-polarised, 6 steps): 10 s on 16 vCPUs (Intel Xeon).", "r²SCAN+rVV10 single point with band energies, 2 runs (18 atoms, 64 k-points, spin-polarised): 23 s (bands at 52 k-points) and 27 s (bands at 18 k-points) on 16 vCPUs (Intel Xeon).", "Together these used 33 vCPU-minutes."]}}